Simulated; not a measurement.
{"formula": "CsNiCl3", "space_group": "P6_3/mmc", "property": "surface energy and band edges", "of": {"face": "(1 1 -2 0)", "termination": "Cl, with CsNiCl at 1.65 Å beneath it as cut"}, "method": {"name": "r²SCAN+U+rVV10 (U = 2.4 eV on Ni) on a slab, with HSE06 for the band edges that are marked so", "program": "dft", "known_error": "Magnets with a gap are untested, and on ten faces of other crystals ionisation energies were on average 0.8 eV too low in r²SCAN and 0.4 eV off in HSE06, and up to 1.7 and 1.1 too low. No slab in those tests had a U."}, "notes": ["The slab was started in the crystal's magnetic order, and no other was tried at the face.", "The band edges are the crystal's own, and leave out the face's states in the gap.", "The moments are sizes, for each element's outermost atoms, however deep those lie. Each is within a sphere whose radius is about 0.4 of its atom's shortest bond, so a change in that bond at the face changes the value by that alone.", "The cut breaks 22.0 Cs–Cl (3.56 to 3.68 Å) bonds per nm², for the two new faces together.", "With a U, the d or f electrons at a face may have several states, and no other was sought.", "The slab is bare and stoichiometric. A learned potential (PET-OMat) chose its cut and starting positions, from which r²SCAN+U+rVV10 relaxed it, with its middle held. A reconstruction may have been missed.", "The remaining notes are on the crystal's structure and ground state.", "In our tests on five chlorides and bromides, the gap in r²SCAN with a U was up to 1.5 eV too narrow.", "r²SCAN+U+rVV10 can choose the wrong magnetic order, or give one to a crystal that really has none."], "structure": {"cell": {"a": 7.114, "c": 5.914}, "sites": [["Cs", "2c", "1/3", "2/3", 0.25], ["Ni", "2a", 0, 0, 0], ["Cl", "6h", 0.845, 0.69, 0.25]], "relaxed_in": "r²SCAN+U+rVV10 (U = 2.4 eV on Ni)", "starting_structure": "a measured one from the Crystallography Open Database", "slab": {"atoms": 60, "thickness_A": 21.3, "surface_cell": {"a": 5.91, "b": 12.32, "gamma": 90.0}}}, "values": {"surface_energy_J_per_m2": 0.32, "ionisation_energy_eV": 7.2, "electron_affinity_eV": 3.78, "ionisation_energy_hse06_eV": 7.72, "electron_affinity_hse06_eV": 3.25, "gap_at_face_eV": 2.85, "filled_surface_states_above_valence_top_eV": 0.56, "tensile_surface_stress_averaged_over_directions_N_per_m": -0.1, "outer_atoms_move_out_from_slab_middle_A": {"Cl": -0.08}, "moment_within_spheres_of_topmost_atoms_μB": {"Ni": 1.67}, "their_moment_within_spheres_in_the_crystal_μB": {"Ni": 1.67}}, "ground_state": {"method": "r²SCAN+U+rVV10", "program": "dft", "energy_above_hull_meV_per_atom": 0, "magnetic_order": "antiferromagnetic"}, "notes_on_the_results": {"notes": ["Another cut of this face gives 0.51 J/m²."]}, "run_times": {"this_property": ["The learned potential PET-OMat, first guess at the structure, which DFT may not use (20 atoms): 8 s on 4 vCPUs (AMD EPYC).", "The learned potential PET-OMat, screening and relaxations of candidate slabs, 4 runs: from 59 s (at most 96 atoms, 1 face) to 6.2 min (at most 200 atoms, 3 faces) on 16 vCPUs (AMD EPYC), summing to 13 min.", "r²SCAN+U+rVV10 relaxation in a fixed cell, 8 runs (spin-polarised, cell with vacuum): from 20 s (20 atoms, 9 k-points, 4 steps) to 3.6 min (100 atoms, 3 k-points, 5 steps) on 16 vCPUs (AMD EPYC), summing to 13 min.", "r²SCAN+U+rVV10 single point, 13 runs (spin-polarised): from 12 s (40 atoms, 3 k-points, cell with vacuum) to 2.7 min (100 atoms, 8 k-points, cell with vacuum) on 16 vCPUs (AMD EPYC), summing to 12 min.", "r²SCAN+U+rVV10 single point, 2 runs (20 atoms, spin-polarised): 22 s (6 k-points, cell with vacuum) and 23 s (24 k-points) on 4 vCPUs (AMD EPYC).", "r²SCAN+U+rVV10 single point with band energies, 4 runs (spin-polarised, cell with vacuum): from 76 s (40 atoms, 12 k-points, bands at 22 k-points) to 7.8 min (100 atoms, 8 k-points, bands at 13 k-points) on 16 vCPUs (AMD EPYC), summing to 18 min.", "r²SCAN+U+rVV10 single point with band energies (20 atoms, 18 k-points, bands at 1 k-point, spin-polarised): 20 s on 4 vCPUs (AMD EPYC).", "HSE06 single point with band energies (20 atoms, 18 k-points, bands at 3 k-points, spin-polarised): 75 s on 16 vCPUs (AMD EPYC).", "HSE06 single point, 4 runs (spin-polarised, cell with vacuum): from 83 s (20 atoms, 6 k-points) to 6.6 min (60 atoms, 3 k-points) on 16 vCPUs (AMD EPYC), summing to 13 min.", "Together these used 19 vCPU-hours.", "These runs were for 4 cuts of its faces together."]}}